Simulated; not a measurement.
{"formula": "Sc2FePt", "space_group": "P4/mmm", "property": "plasma frequency and Fermi velocity", "method": {"name": "r²SCAN", "program": "The DFT code and BoltzTraP2 26.3.1", "known_error": "In our tests on 28 metals, its plasma frequencies missed the measured ones by 13% in the median and were mostly too high, most of all in the magnets Fe and FeSn, at 1.7 and 2.6 times the measured."}, "notes": ["BoltzTraP2 interpolated the bands from 664 irreducible k-points. The sums over the Fermi surface are at 300 K, without spin–orbit coupling. The plasma frequency is Drude's, unscreened. All electrons are taken to have one mean free path λ, which isn't calculated. Correlations that make electrons heavier are left out.", "These are the figures of the magnetic order that is given, and can change much with that order.", "The remaining notes are on the crystal's structure and ground state.", "r²SCAN puts the magnetic metals Cr, Fe and Co too low in energy beside many of their compounds, so one that has been made can seem unstable, most of all where that element is among its competing phases.", "r²SCAN can give a metal moments that are too large, or that the real one lacks, and can choose the wrong order."], "values": {"plasma_frequency_eV": 5.53, "rms_fermi_velocity_1e5_m_per_s": 4.66, "resistivity_times_mean_free_path_1e-16_ohm_m2": 9.11, "lowest_plasma_frequency_eV": 4.93, "highest_plasma_frequency_eV": 5.81, "resistivity_times_mean_free_path_along_best_axis_1e-16_ohm_m2": 7.94, "resistivity_times_mean_free_path_along_worst_axis_1e-16_ohm_m2": 12.9, "spin_polarisation_of_current_percent": 40}, "structure": {"cell": {"a": 3.231, "c": 6.569}, "sites": [["Sc", "2g", 0, 0, 0.247], ["Fe", "1c", 0.5, 0.5, 0], ["Pt", "1d", 0.5, 0.5, 0.5]], "relaxed_in": "r²SCAN", "starting_structure": "a calculated one from the Alexandria database"}, "ground_state": {"method": "r²SCAN", "program": "dft", "energy_above_hull_meV_per_atom": 141, "magnetic_order": "ferromagnetic"}, "notes_on_the_results": {"notes": ["The plasma frequency is 5.81 eV in the ab plane and 4.93 along c, with a root mean square of 5.53.", "The resistivity times λ is 7.94 × 10⁻¹⁶ Ω m² in the ab plane and 12.9 along c, with a harmonic mean of 9.11.", "The mean plasma frequency is 4.63 eV for the majority spin and 3.03 eV for the minority spin, which add in squares. In these sums the two spins have 0.27 and 0.66 states per eV and atom, with root-mean-square velocities of 7.25 and 3.03 × 10⁵ m/s. With one relaxation time, the current's spin polarisation is 40%, in favour of the majority spin."]}, "run_times": {"this_property": ["r²SCAN single point with band energies, 5 runs (4 atoms, 3,150 k-points, spin-polarised): from 14 s (bands at 108 k-points) to 32 s (bands at 664 k-points) on 16 vCPUs (Intel Xeon), summing to 1.8 min.", "BoltzTraP2, band interpolation and Boltzmann transport, 3 runs (4 atoms, 10 bands): from 30 s (108 irreducible k-points) to 45 s (664 irreducible k-points) on 4 vCPUs (AMD EPYC), summing to 1.8 min.", "Together these used 35 vCPU-minutes."]}}